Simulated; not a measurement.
{"material": "amorphous SiO₂/largely crystalline HfO₂ with an oxide layer of 75% Lu and 25% Dy", "family": "dipole layers between amorphous silica and largely crystalline hafnia", "design": {"dopant": "Dy", "codopant": "Lu", "share": 75}, "added_cations_1e14_per_cm2": {"Dy": 1.81, "Lu": 5.44}, "method": "Learned potentials made this structure. NEP89 quenched the two films, and PET-MAD relaxed them, and then, with every mass set to 25 u, melted the middle of the stack at 5000 K, held it at 3200 K for 4.5 ps, cooled it to 1400 K in 9 ps and then to 100 K, and relaxed it. r²SCAN in our DFT code at 500 eV (PAW, Γ point, dipole correction) then relaxed it for up to 12 steps, towards 0.12 eV/Å. Atoms tagged 0 stayed where the potentials put them, and those tagged 2 moved as one body. The undoped stacks' and crystalline oxides' values were calculated beforehand in our DFT code, with the same PAW files. A threshold shift is the vacuum step of a blank, which is the same stack with a layer of HfO₂, less this stack's. The learned potential is poor for open 4f shells, so it melted Y in place of Dy, and only the DFT relaxation tells the two apart. There Dy is trivalent, with its 4f electrons held in the core, so their levels are left out of the gap.", "check_against_measurements": "This method missed its check: for six elements, differences between mean shifts were 0.32 V off, where 0.25 was allowed and predicting no change gives 0.44. That supports a large change's direction, and not its size. The other quantities are unchecked. Measured with Dy alone, in other stacks: about −0.25 V from a 1 nm cap, of which an unknown share reached the interface (Van Elshocht et al., Journal of Vacuum Science and Technology B 27, 209, 2009). No measured shift was compared for Lu.", "limits": "There is no silicon channel, gate metal or fixed charge, and the layer was put at the interface by hand. The potentials have no explicit long-range electrostatics. PET-MAD's energies favour large dipoles more than r²SCAN's do, so it probably exaggerates differences between layers. The slab's free faces can set its gap. The melt's height is fixed by an assumed volume for each oxide, which the added thickness mostly repeats.", "note": "This is one small glass. Its step scatters from glass to glass by 0.6 to 1.2 V, depending on the layer, so only the mean of many is a prediction. A state's shares are as our DFT code divides it among the atoms, and another division would give other shares.", "caution": "Some of these results are doubtful; see the notes after them.", "zero_of_the_shifts": "The blank only adds HfO₂ to HfO₂, which should shift nothing, yet its vacuum step lies 0.26 ± 0.05 V from that of the stack with no layer, for an unknown cause. So the zero of these shifts is unsure by about that much, and those from the blank were mostly more negative than the measured ones.", "threshold_shift_of_all_cells_V": {"mean": -0.384, "standard_error": 0.072, "cells": 127, "mean_from_the_stack_with_no_layer": -0.117}, "r2SCAN": {"vacuum_step_hafnia_less_silica_eV": -1.884, "slab_gap_eV": 3.038, "highest_filled_state_shares": {"O": 0.9, "Si": 0.0, "Hf": 0.0, "Lu": 0.06, "Dy": 0.03}, "lowest_empty_state_shares": {"O": 0.4, "Si": 0.0, "Hf": 0.6, "Lu": 0.0, "Dy": 0.0}, "threshold_shift_V": 0.335, "largest_force_left_eV_per_angstrom": 0.214, "dopants": {"Dy": {"effective_coordination_number": 4.78, "oxygen_bond_angstrom": 2.227, "share_of_its_oxygens_on_Si": 0.4, "share_of_its_oxygens_on_Hf": 0.4}, "Lu": {"effective_coordination_number": 4.61, "oxygen_bond_angstrom": 2.17, "share_of_its_oxygens_on_Si": 0.5, "share_of_its_oxygens_on_Hf": 0.4}}, "Si_O_Si_bridges": 42, "oxygens_on_one_Si": 12, "O_O_bonds": 0}, "structure_from_the_learned_potentials": {"cell_angstrom": [10.5, 10.5, 29.0], "elements": "O O Si O O O O O O O Si O O O Si Si O O Si Si O O Si Si O O Si O Si Si O Si Si Si Si Si O Si Si O Si O Si O O O O O Si O O O O O O Si O O O O O O O Si O O Si O O O O O Hf O O Hf O O O O O Hf Hf Hf O Hf O O O O Hf O O O Hf O O Hf Hf O O O O O O O Hf O O O Hf Hf Hf O O O O O O O O Hf O O O Hf Hf Hf O Hf O Hf O O Hf O O O O Hf Hf Hf O O Lu O O O O Lu Dy O O Lu O O O Lu O Lu O O Dy Lu", "tags": "01011101001011010000100101111100011100000000010100001111011111011111100021121221221111222221221111221121121221112112212122112112122221121122122111111111111111111111", "positions_angstrom": [[8.918, 8.432, 8.268], [2.958, 0.357, 11.845], [9.775, 1.052, 7.034], [7.449, 10.068, 10.06], [1.147, 10.057, 10.026], [5.46, 1.144, 11.088], [4.837, 8.443, 7.866], [1.331, 3.06, 15.312], [6.283, 1.078, 8.482], [0.777, 1.049, 6.447], [5.71, 8.26, 13.291], [5.702, 6.305, 5.438], [10.409, 1.569, 11.067], [5.044, 6.561, 9.867], [7.134, 6.383, 6.31], [0.615, 4.048, 16.365], [3.78, 4.45, 5.183], [2.109, 9.531, 5.322], [1.842, 8.138, 6.163], [5.511, 2.351, 7.836], [7.216, 8.618, 13.699], [2.535, 3.349, 7.136], [4.111, 5.93, 5.833], [8.119, 3.853, 10.375], [6.579, 3.515, 7.613], [0.599, 3.117, 17.787], [0.601, 1.033, 9.746], [1.462, 5.967, 11.478], [2.394, 9.631, 10.934], [8.396, 8.726, 9.82], [4.159, 5.885, 7.457], [8.142, 3.76, 7.335], [2.794, 3.078, 8.706], [10.355, 2.829, 12.091], [1.282, 7.111, 12.582], [6.339, 6.465, 10.861], [8.94, 2.442, 6.735], [2.239, 0.499, 6.02], [9.228, 8.556, 6.677], [8.087, 7.658, 5.908], [5.133, 6.892, 8.3], [8.111, 5.044, 6.31], [3.501, 2.99, 5.872], [4.367, 2.756, 8.905], [4.866, 2.257, 6.362], [9.325, 3.931, 11.436], [2.849, 6.98, 5.514], [3.732, 4.605, 11.998], [3.508, 9.333, 8.195], [3.264, 0.193, 7.301], [6.653, 6.576, 7.852], [2.259, 8.384, 7.732], [9.497, 8.888, 10.944], [1.956, 8.445, 11.914], [1.35, 3.463, 12.078], [4.522, 0.528, 12.273], [0.204, 7.961, 6.22], [2.394, 4.293, 9.698], [7.535, 2.334, 10.424], [7.456, 7.472, 10.303], [5.115, 9.556, 12.495], [1.565, 5.4, 16.471], [8.663, 4.085, 8.846], [6.71, 0.987, 10.05], [3.562, 9.414, 9.806], [6.932, 4.914, 10.859], [2.293, 4.574, 11.318], [1.855, 1.865, 9.184], [9.888, 2.182, 13.468], [9.102, 10.183, 6.425], [2.8, 1.732, 5.089], [9.939, 0.973, 8.654], [10.428, 8.015, 23.484], [5.179, 10.108, 20.144], [8.84, 1.658, 16.357], [6.927, 2.767, 23.486], [1.829, 5.185, 20.22], [1.68, 4.061, 23.858], [3.427, 1.292, 22.097], [3.811, 7.369, 19.2], [10.426, 9.267, 21.9], [3.428, 2.766, 23.484], [5.167, 1.058, 18.334], [10.407, 9.358, 19.807], [2.181, 7.834, 16.709], [8.636, 6.499, 18.382], [8.678, 1.622, 23.911], [3.427, 6.543, 22.099], [6.929, 6.542, 22.098], [8.676, 9.31, 23.858], [8.678, 5.43, 22.386], [8.922, 8.016, 19.725], [10.428, 6.545, 22.095], [1.676, 1.62, 23.909], [1.752, 1.231, 18.29], [0.008, 5.665, 18.593], [3.503, 2.343, 17.992], [0.054, 3.978, 19.729], [3.428, 8.016, 23.486], [5.177, 1.62, 23.91], [1.664, 10.491, 20.248], [5.195, 2.524, 19.942], [10.427, 1.293, 22.098], [1.702, 2.628, 19.927], [4.229, 4.119, 14.934], [5.178, 6.87, 23.91], [5.252, 6.189, 18.359], [6.927, 9.266, 21.902], [10.427, 4.017, 21.904], [6.692, 7.502, 18.837], [7.079, 9.151, 19.827], [8.514, 1.187, 18.225], [6.929, 8.015, 23.485], [1.386, 8.058, 19.451], [3.524, 5.005, 18.199], [5.173, 4.061, 23.859], [8.674, 4.062, 23.86], [1.882, 0.731, 16.324], [6.928, 1.293, 22.099], [5.296, 5.087, 20.199], [8.68, 6.87, 23.911], [5.177, 0.18, 22.386], [7.044, 5.04, 17.994], [3.374, 10.229, 18.288], [3.427, 4.016, 21.9], [3.465, 3.682, 19.759], [6.961, 3.747, 19.709], [1.676, 0.18, 22.383], [8.59, 5.129, 20.228], [5.177, 5.43, 22.386], [5.177, 9.31, 23.859], [8.676, 0.181, 22.385], [6.927, 4.015, 21.902], [4.862, 0.579, 16.393], [3.215, 9.084, 19.874], [1.676, 9.311, 23.856], [10.38, 0.214, 18.28], [8.844, 2.719, 19.511], [3.428, 9.265, 21.901], [10.428, 2.766, 23.486], [1.951, 6.403, 18.308], [1.677, 5.431, 22.386], [1.676, 6.87, 23.911], [8.629, 0.011, 20.252], [9.1, 9.019, 12.962], [5.793, 6.894, 12.332], [10.273, 7.307, 13.196], [4.499, 1.614, 13.49], [6.772, 2.422, 17.984], [5.238, 3.648, 13.087], [7.692, 3.592, 15.981], [10.321, 9.616, 14.638], [2.005, 6.834, 14.009], [0.025, 1.167, 15.151], [4.576, 8.016, 14.441], [4.783, 7.055, 16.692], [9.606, 4.53, 16.099], [0.346, 7.687, 15.407], [9.322, 7.439, 16.868], [3.472, 6.053, 15.246], [6.967, 10.352, 18.229], [6.963, 3.87, 14.137], [3.445, 2.162, 15.506], [3.949, 9.05, 16.261]]}, "structure_after_r2SCAN": {"cell_angstrom": [10.5, 10.5, 29.0], "elements": "O O Si O O O O O O O Si O O O Si Si O O Si Si O O Si Si O O Si O Si Si O Si Si Si Si Si O Si Si O Si O Si O O O O O Si O O O O O O Si O O O O O O O Si O O Si O O O O O Hf O O Hf O O O O O Hf Hf Hf O Hf O O O O Hf O O O Hf O O Hf Hf O O O O O O O Hf O O O Hf Hf Hf O O O O O O O O Hf O O O Hf Hf Hf O Hf O Hf O O Hf O O O O Hf Hf Hf O O Lu O O O O Lu Dy O O Lu O O O Lu O Lu O O Dy Lu", "tags": "01011101001011010000100101111100011100000000010100001111011111011111100021121221221111222221221111221121121221112112212122112112122221121122122111111111111111111111", "positions_angstrom": [[8.918, 8.432, 8.268], [3.127, 0.304, 11.928], [9.775, 1.052, 7.034], [7.521, 10.039, 10.044], [1.218, 10.109, 10.09], [5.548, 1.211, 11.021], [4.837, 8.443, 7.866], [2.267, 2.906, 15.13], [6.283, 1.078, 8.482], [0.777, 1.049, 6.447], [6.064, 8.307, 13.136], [5.702, 6.305, 5.438], [10.441, 1.54, 11.155], [5.112, 6.545, 9.878], [7.134, 6.383, 6.31], [1.572, 3.926, 16.183], [3.78, 4.45, 5.183], [2.109, 9.531, 5.322], [1.842, 8.138, 6.163], [5.511, 2.351, 7.836], [7.574, 8.643, 13.509], [2.535, 3.349, 7.136], [4.111, 5.93, 5.833], [8.234, 3.812, 10.384], [6.579, 3.515, 7.613], [1.627, 3.007, 17.613], [0.592, 1.045, 9.772], [1.848, 5.938, 11.423], [2.495, 9.664, 10.939], [8.454, 8.686, 9.824], [4.159, 5.885, 7.457], [8.142, 3.76, 7.335], [2.794, 3.078, 8.706], [10.542, 2.878, 12.087], [1.662, 7.027, 12.551], [6.43, 6.406, 10.83], [8.94, 2.442, 6.735], [2.239, 0.499, 6.02], [9.228, 8.556, 6.677], [8.087, 7.658, 5.908], [5.133, 6.892, 8.3], [8.111, 5.044, 6.31], [3.501, 2.99, 5.872], [4.367, 2.756, 8.905], [4.866, 2.257, 6.362], [9.465, 3.928, 11.423], [2.849, 6.98, 5.514], [4.032, 4.355, 11.825], [3.508, 9.333, 8.195], [3.264, 0.193, 7.301], [6.653, 6.576, 7.852], [2.259, 8.384, 7.732], [9.608, 8.826, 10.897], [2.088, 8.44, 11.864], [1.546, 3.437, 11.959], [4.735, 0.451, 12.208], [0.204, 7.961, 6.22], [2.465, 4.346, 9.619], [7.664, 2.291, 10.433], [7.561, 7.393, 10.28], [5.415, 9.496, 12.222], [2.58, 5.231, 16.291], [8.663, 4.085, 8.846], [6.809, 0.968, 10.008], [3.625, 9.472, 9.791], [7.008, 4.833, 10.896], [2.566, 4.502, 11.241], [1.823, 1.91, 9.22], [10.291, 2.374, 13.608], [9.102, 10.183, 6.425], [2.8, 1.732, 5.089], [9.939, 0.973, 8.654], [11.494, 7.847, 23.282], [6.231, 9.952, 19.949], [9.994, 1.376, 16.159], [7.994, 2.599, 23.284], [2.858, 5.031, 20.021], [2.747, 3.892, 23.656], [4.494, 1.124, 21.895], [4.82, 7.186, 19.035], [11.492, 9.098, 21.698], [4.494, 2.598, 23.282], [6.255, 0.916, 18.122], [11.451, 9.174, 19.621], [2.848, 7.804, 16.633], [9.571, 6.31, 18.192], [9.744, 1.453, 23.709], [4.494, 6.375, 21.897], [7.995, 6.374, 21.896], [9.742, 9.142, 23.656], [9.744, 5.262, 22.184], [9.947, 7.87, 19.482], [11.495, 6.376, 21.893], [2.743, 1.451, 23.707], [2.767, 1.095, 18.196], [1.014, 5.574, 18.38], [4.511, 2.194, 17.862], [1.076, 3.871, 19.52], [4.494, 7.848, 23.284], [6.244, 1.452, 23.708], [2.716, 10.342, 20.063], [6.27, 2.374, 19.711], [11.493, 1.125, 21.896], [2.719, 2.472, 19.76], [4.987, 4.146, 14.593], [6.245, 6.702, 23.708], [6.216, 6.054, 18.062], [7.993, 9.097, 21.7], [11.493, 3.849, 21.702], [7.654, 7.349, 18.659], [8.121, 8.994, 19.612], [9.576, 1.043, 18.04], [7.995, 7.847, 23.283], [2.441, 7.887, 19.354], [4.532, 4.818, 18.011], [6.24, 3.892, 23.657], [9.74, 3.894, 23.658], [2.936, 0.505, 16.103], [7.994, 1.125, 21.897], [6.312, 4.936, 19.99], [9.746, 6.701, 23.709], [6.244, 0.011, 22.184], [8.006, 4.904, 17.832], [4.383, 10.112, 18.142], [4.494, 3.848, 21.698], [4.518, 3.546, 19.568], [7.988, 3.611, 19.465], [2.743, 0.012, 22.181], [9.641, 4.975, 20.034], [6.244, 5.262, 22.184], [6.243, 9.142, 23.657], [9.742, 0.013, 22.183], [7.994, 3.847, 21.7], [5.831, 0.544, 16.218], [4.271, 8.909, 19.694], [2.742, 9.142, 23.654], [11.452, 0.042, 18.114], [9.897, 2.576, 19.322], [4.494, 9.096, 21.699], [11.494, 2.598, 23.284], [2.973, 6.278, 18.111], [2.743, 5.262, 22.184], [2.743, 6.702, 23.709], [9.688, -0.143, 20.055], [9.547, 8.865, 12.943], [5.996, 6.842, 12.34], [10.678, 7.122, 13.226], [4.874, 1.461, 13.458], [7.862, 2.255, 17.735], [5.757, 3.434, 12.732], [8.863, 3.124, 15.284], [11.03, 9.542, 14.416], [2.55, 6.791, 13.877], [1.092, 1.026, 14.847], [4.998, 8.173, 14.337], [5.472, 6.913, 16.494], [10.559, 4.379, 15.897], [1.052, 7.665, 15.323], [10.01, 7.325, 16.649], [4.24, 6.058, 14.933], [8.031, 10.204, 18.031], [7.534, 3.312, 13.759], [4.424, 2.249, 15.502], [4.447, 9.254, 16.095]]}, "notes_on_the_results": {"known_limit": "Where our DFT code holds a lanthanide's 4f shell in the core, it uses pslibrary's PAW files with an added f projector. That projector was set by agreement with VASP, so a repeat in VASP isn't wholly independent. "}, "run_times": ["melt and quench of 2 cells with the learned potential PET-MAD, 64 runs (164 atoms): 2,667 to 5,602 s each on 4 vCPUs (AMD EPYC, Intel Xeon).", "r²SCAN relaxation in our DFT code, 127 runs (164 atoms): 112 to 2,844 s each on 16 vCPUs (AMD EPYC, Intel Xeon).", "HSE06 single point in our DFT code, 4 runs (164 atoms): 563 to 2,771 s each on 16 vCPUs (AMD EPYC, Intel Xeon)."]}